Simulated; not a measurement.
{"formula": "V2WPd", "space_group": "Cmmm", "property": "magnetocrystalline anisotropy and orbital moments", "method": {"name": "r²SCAN with spin–orbit coupling, in the projected form, by second variation, summed by tetrahedra", "program": "dft", "known_error": "On 20 ferromagnetic metals in our tests, given their measured structures and orders, it had the measured easy direction for 16 and the anisotropy constant within a factor of two for 10, but another order can reverse its sign. r²SCAN has no unique form for spins that can tilt. On 60 random magnets with small cells, in the DFT code but with smearing, older PAW data and coarser k-meshes, the spin–orbit part in its multicollinear form, which we trust less, differed from the projected form's by a median of 21%, and had the other sign for 6. In the projected form, second variation came within 10% of self-consistent runs for 56 of the 58 of those that had both."}, "notes": ["In the calculated order, spins are opposed in all of the V–V pairs at 2.66 Å and in none at 3.18 Å. The real crystal's pattern can be another.", "With so heavy an element, second variation can be a third off a self-consistent result.", "The anisotropy is for 0 K, and includes the dipolar energy. We haven't tested the orbital moments against measurements.", "The remaining notes are on the crystal's structure and ground state.", "r²SCAN can give a metal moments that are too large, or that the real one lacks, and can choose the wrong order."], "structure": {"cell": {"a": 3.179, "b": 4.278, "c": 8.525}, "sites": [["V", "4k", 0, 0, 0.2529], ["W", "2b", 0.5, 0, 0], ["Pd", "2c", 0.5, 0, 0.5]], "relaxed_in": "r²SCAN", "starting_structure": "a calculated one from the Alexandria database"}, "values": {"anisotropy_constant_MJ_per_m3": 0.34, "anisotropy_energy_meV_per_magnetic_atom": 0.062, "easy_axis": "a", "hard_axis": "b", "direction_is_clear_of_the_k_point_error": true, "orbital_moments_μB": {"spins along a": {"V": -0.037, "Pd": 0.01}, "spins along c": {"V": -0.031, "Pd": 0.005}}}, "ground_state": {"method": "r²SCAN", "program": "dft", "energy_above_hull_meV_per_atom": 66, "magnetic_order": "antiferromagnetic"}, "notes_on_the_results": {"notes": ["Spin–orbit coupling is added to the collinear state by second variation. In r²SCAN the spin moments within atomic spheres are V ±1.04, Pd ±0.04 μB.", "The easiest direction is a. Spins along c cost 0.062 meV per magnetic atom more, and along b, the hardest, 0.153. The barrier between the first two is K = 0.344 MJ/m³, to within about 0.045 from the k-points and how they are summed.", "In meV per magnetic atom, the energy along c less that along a is made of +0.080 from spin–orbit coupling in second variation with smearing, −0.016 from removing the smearing and −0.002 from the dipolar fields between the atoms (without a sample's shape). Half the change in each element's spin–orbit energy is V −0.029, W +0.065, Pd +0.041. That splits what two elements cause together equally between them, and would add up to the first part if second order were exact.", "Orbital moments are means over a site's atoms, projected on orthogonalised (Löwdin) atomic orbitals, in second variation, and positive where parallel to the atom's spin.", "The dipolar part is summed over the spin density of the run without spin–orbit coupling. It leaves out each atom's field on itself, taking an atom to be all the points that lie nearest to it.", "In its projected form, r²SCAN sees the spin density only along the direction that is being tested, so a tilt of the spins away from that direction has no exchange field.", "The finest k-mesh has 10,800 points. The directions' energies are summed on it by tetrahedra, which have no smearing but converge more slowly with the k-mesh. The density, the spin and orbital moments and the elements' shares have a Gaussian smearing of 0.1 eV. The PAW data and the cutoff, of 429 eV, are the defaults of the DFT code."]}, "run_times": {"this_property": ["r²SCAN single point (8 atoms, 400 k-points, spin-polarised): 28 s on 4 vCPUs (Intel Xeon).", "NumPy and SciPy, dipolar sum over the spin density: 3 s on 4 vCPUs (Intel Xeon).", "r²SCAN single point with force-theorem magnetic anisotropy, continued from the converged state, 2 runs (8 atoms, 400 k-points, spin-polarised): 3.2 min (3,200-point k-mesh for the non-self-consistent bands) and 7.2 min (10,800-point k-mesh for the non-self-consistent bands) on 4 vCPUs (Intel Xeon).", "Together these used 44 vCPU-minutes."]}}